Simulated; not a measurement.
{"formula": "LuPd3", "space_group": "Pm-3m", "property": "relaxed structure and ground state", "method": {"name": "r²SCAN", "program": "VASP 6.6.1", "in_general": "The crystal is relaxed with density functional theory in VASP, a plane-wave PAW code, using r²SCAN, a meta-GGA functional, with spin. DFT starts from a learned potential's guess (PET-MAD or PET-OMat) where that lies near the starting structure, and from the starting structure too where the guess goes far. A few collinear magnetic orders are tried wherever a moment survives, and the relaxation keeps the starting symmetry unless such an order lowers it. All this is at 0 K, for perfectly ordered crystals, without zero-point energy, spin–orbit coupling, a Hubbard U or long-range dispersion forces. VASP gives the energies, forces and stresses, and our own optimiser moves the atoms and the cell, with the stress corrected for the finite cutoff."}, "structure": {"cell": {"a": 4.055}, "sites": [["Lu", "1a", 0, 0, 0], ["Pd", "3c", 0, 0.5, 0.5]], "relaxed_in": "r²SCAN", "starting_structure": "a measured one from the Crystallography Open Database", "before_relaxation": {"space_group": "Pm-3m", "cell": {"a": 4.029}, "sites": [["Lu", "1a", 0, 0, 0], ["Pd", "3c", 0, 0.5, 0.5]]}}, "values": {"volume_Å3_per_atom": 16.67, "density_g_per_cm3": 12.31, "formation_energy_eV_per_atom": -0.91, "cohesive_energy_eV_per_atom": 5.06, "band_gap_eV": 0.0, "magnetic_order": "none"}, "measured": ["Measured at an unlisted temperature: a = 4.029 Å (Erdmann and Keller, Journal of Solid State Chemistry 7, 40, 1973; COD 1523562). The relaxed volume is 1.9% larger."], "notes_on_the_results": {"notes": ["Relaxed LuPd₃: space group Pm-3m, 4 atoms in the primitive cell, 16.67 Å³ per atom, 12.31 g/cm³", "Neighbours: Lu has 12 Pd at 2.87 Å [cuboctahedron]. Pd has 4 Lu at 2.87 Å and 8 Pd at 2.87 Å [cuboctahedron].", "Formation energy: −0.910 eV per atom, from hcp Lu (space group P6_3/mmc, ferromagnetic in r²SCAN, unlike the real metal; the moments lower it by about 25 meV per atom) and fcc Pd (space group Fm-3m, ferromagnetic in r²SCAN, unlike the real metal; the moments lower it by about 10 meV per atom).", "Cohesive energy: 5.06 eV per atom, from free atoms. The elements' own are Lu 4.31, Pd 4.09. These all leave out spin–orbit coupling, which usually lowers a free atom's energy more than a bound one's, and so would probably lower the crystal's cohesive energy.", "Magnetism: no moments. No lower state came from starting with parallel spins.", "Band gap (r²SCAN): none, so it is a metal. The density of states at the Fermi level, averaged over about 0.1 eV, is 0.49 per eV per atom."]}, "run_times": {"this_calculation": ["VASP, r²SCAN single point, 3 runs (4 atoms, light settings): from 41 s (500 k-points) to 78 s (500 k-points, spin-polarised) on 4 vCPUs (AMD EPYC), summing to 3.2 min.", "The learned potential PET-OMat, finite-difference Hessian to precondition DFT's relaxation, 2 runs (4 atoms): 8 to 10 s each on 4 vCPUs (AMD EPYC).", "VASP, r²SCAN relaxation (4 atoms, 500 k-points, 2 steps): 2.4 min on 4 vCPUs (AMD EPYC).", "VASP, r²SCAN relaxation (4 atoms, 13×13×13 k-mesh, 2 steps): 3.3 min on 16 vCPUs (AMD EPYC).", "VASP, r²SCAN single point with band energies (4 atoms, 686 k-points, bands at 78 k-points): 2.2 min on 4 vCPUs (Intel Xeon).", "Together these used 86 vCPU-minutes."]}}